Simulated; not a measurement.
{"formula": "Na2S", "space_group": "Fm-3m", "property": "point defect", "of": {"defect": "N on S's site"}, "method": {"name": "HSE06 supercell at one k-point, with the atoms held where r²SCAN left them after a search in PBEsol, and corrected for its size", "program": "VASP 6.6.1, with our DFT code for the band gap and the permittivities, and pydefect 0.10.1 for the correction"}, "notes": ["The remaining notes are on the crystal's structure and ground state.", "The gap in r²SCAN is typically 20 to 30% too narrow, by our tests."], "caution": "Some of these results are doubtful; see the notes after them.", "values": {"host_band_gap_eV": 3.53, "stable_charges": [2, 1, 0, -1], "transition_levels": [{"charges": "+2/+1", "above_valence_band_eV": 0.76, "below_conduction_band_eV": 2.77}, {"charges": "+1/0", "above_valence_band_eV": 1.24, "below_conduction_band_eV": 2.29}, {"charges": "0/-1", "above_valence_band_eV": 2.76, "below_conduction_band_eV": 0.76}]}, "structure": {"cell": {"a": 6.509}, "sites": [["Na", "8c", 0.25, 0.25, 0.25], ["S", "4a", 0, 0, 0]], "relaxed_in": "r²SCAN", "starting_structure": "a measured one from the Crystallography Open Database"}, "ground_state": {"method": "r²SCAN", "program": "our DFT code", "energy_above_hull_meV_per_atom": 0, "magnetic_order": "none"}, "notes_on_the_results": {"notes": ["Charges from +3 to −1 were calculated, in a supercell of 48 atoms whose images lie 11.3 Å apart. There, at one mean-value k-point, away from Γ, VASP relaxed 19 defect structures with PBEsol, and then, with r²SCAN, the best at each charge that the defect held. A relaxation stops, often at its first step in the second functional, once it is predicted to gain under 4 meV more in the first or 8 meV in the second, and that gain is counted. One that runs out of steps may have up to 50 meV left. The size correction (after Kumagai and Oba) uses a static permittivity of 6.2.", "VASP then ran HSE06 on four of the defect's structures and on the perfect cell, with the atoms held. Those are the states that were stable in r²SCAN or might become so, and the hybrid hasn't tested any other charge. The valence-band top is the perfect cell's highest level, moved by r²SCAN's step from its k-point to the true top, and the gap of 3.5 eV is HSE06's by our DFT code.", "As the Fermi level rises through the gap, the defect's charge goes from +2 to +1, then 0, then −1. (+2/+1) lies 0.76 eV above the valence-band top and 2.77 eV below the conduction-band bottom. (+1/0) lies 1.24 eV above the valence-band top and 2.29 eV below the conduction-band bottom. (0/−1) lies 2.76 eV above the valence-band top and 0.76 eV below the conduction-band bottom.", "Counting from the valence-band top, the study from r²SCAN's energies, in the same gap, has (+2/+1) at 0.65 eV; (+1/0) at 1.09 eV; (0/−1) at 2.69 eV.", "At a charge of −1, it has 8 Na at 2.56 Å, where S had 8 Na at 2.82 Å. At a charge of 0, with one unpaired electron and 95% of the atoms' spin on one N, it has 8 Na at 2.69 Å, where S had 8 Na at 2.82 Å. At a charge of +1, with two unpaired electrons and 96% of the atoms' spin on one N, it has 8 Na at 2.85 to 2.92 Å, where S had 8 Na at 2.82 Å. At a charge of +2, with one unpaired electron and 75% of the atoms' spin on one N, it has 1 S at 1.68 Å and 2 Na at 2.31 Å, where S had 8 Na at 2.82 Å (of which 6 Na are now 4.39 to 5.62 Å away), and lies 3.6 Å off the site.", "Each charge's spin was chosen at a k-point that splits degenerate levels, and in PBEsol unless another came close there, so a higher one may be the true one. At a charge of +2 it has moved so far that it is really an interstitial beside a vacancy. Only the nearest neighbours are listed, so longer bonds may be left out.", "HSE06 often makes so wide a gap too narrow, by a few tenths of an eV or, in the widest, by over 2 eV, so levels may lie further from one edge or both than is given, and one just inside the true gap may be missed.", "The remaining notes are on the crystal's structure and ground state.", "Learned potentials relaxed some other structures of this formula and put them higher, and DFT didn't calculate them, so one may still be lower."], "on_the_method": {"known_error": "Only two deep acceptors' levels were checked, which were 0.06 and 0.13 eV deeper than measured."}}, "run_times": {"this_property": ["Our DFT code, r²SCAN single point (3 atoms, 5×5×5 k-mesh): 5 s on 4 vCPUs (AMD EPYC).", "Our DFT code, HSE06 single point with band energies (3 atoms, 4×4×4 k-mesh, bands at 1 k-point): 8 s on 16 vCPUs (AMD EPYC).", "Our DFT code, r²SCAN single point with band energies (3 atoms, 7×7×7 k-mesh, bands at 4 k-points): 5 s on 4 vCPUs (AMD EPYC).", "Our DFT code, r²SCAN DFPT Γ-point phonons, permittivity and Born charges with their ground state (3 atoms, 5×5×5 k-mesh, further k-points of its own for the field's response): 16 s on 4 vCPUs (Intel Xeon).", "pydefect, finite-size charge corrections, 23 runs: 2 to 4 s each on 4 vCPUs, summing to 68 s.", "Its runs, timed or not, include those on the perfect crystal, and the semilocal search for the defect's structures."]}}